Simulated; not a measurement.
{"material": "amorphous GaLaO₃ on GaN", "family": "amorphous insulators on GaN and silicon carbide", "design": {"channel": "GaN", "host": "Ga", "guest": "La", "share": 0.5, "nitrogen": 0}, "what": "band alignment of amorphous GaLaO₃ on GaN(0001)", "method": "The line-up is the mean of 10 stacks in r²SCAN, and the insulator's edges are the median of 6 vibrating cells in dielectric-dependent PBE0. All were quenched with the learned potential PET-MAD. The channel's edges are HSE06's, with spin–orbit coupling. The code is our DFT code, but for the channel's lattice and spin–orbit shift and the permittivity, which are VASP's. The interfaces are abrupt, with no interlayer. A stack has a gap if r²SCAN gives it over 0.3 eV at its one k-point. The others are averaged in, and the barriers are unsound if they are the majority. The optical permittivity is from r²SCAN in VASP.", "check_against_measurements": {"summary": "Barriers for holes were compared with 18 photoemission values from three groups, mostly of simple oxides on GaN. A change of insulator within one group's values was 0.63 eV off, against 1.03 eV for predicting no change, but among the metal oxides alone it was hardly better than predicting no change. Barriers for electrons failed the same check (1.6 eV off, no better than no change), and oxynitrides, the interface's own dipole and the other properties are unchecked.", "properties": {"barrier for holes": {"bar": "missed, with an error in a change of 0.63 eV, where 0.5 was allowed and predicting no change gives 1.03", "least_change_taken_as_resolved": "0.65 eV"}}, "failed": {"barrier for electrons": "an error in a change of 1.63 eV, against a bar of 0.50 and 1.60 for predicting no change"}}, "known_limit": "Against 12 measured cases on GaN and SiC, ten of this method's conduction edges were within about 0.8 eV, as often high as low. MgO's was about 3 eV too low, and that of an oxide of Al and Ti 1.5 eV too high. So a change in the barrier for electrons between insulators was no better than predicting none.", "caveats": ["By our own rule, a cell is partly crystallised if its cations' strongest Bragg peak is over half a perfect crystal's. Glassy ones have 0.15 to 0.4 of it, and some lie between.", "The hybrid's gaps of these glasses can miss those of real films by about 2 eV either way. Silica's is 9.9 eV against a measured 8.9 (Afanas'ev and Stesmans, 2000), and MgO's barriers on GaN are 2.3 eV for holes and 0.1 for electrons, against a measured 1.2 and 2.8 (Supardan and colleagues, 2019)."], "against_photoemission": "This very pair wasn't compared. In the check's Ga₂O₃ on GaN, the insulator's conduction edge over the channel's valence edge is 0.38 eV below one group's measured value, and the barrier for holes is within 0.1 eV of one group's measured value. In the check's La₂O₃ on GaN, the barrier for holes is 0.97 eV below one group's measured value. This design may miss by another amount.", "percent_of_stacks_with_a_gap": 100.0, "channel_gap_ev": 3.154, "values": {"electron_barrier_ev": 1.244, "hole_barrier_ev": 0.878, "insulator_gap_ev": 5.276, "density_g_cm3": 5.607, "optical_permittivity": 3.736}, "standard_errors_of_sampling": {"electron_barrier_ev": 0.096, "hole_barrier_ev": 0.103, "insulator_gap_ev": 0.118, "density_g_cm3": 0.024, "optical_permittivity": 0.027}, "partly_crystallised_but_counted_with_the_rest": {"stacks": "0 of 10", "cells_of_the_glass": "0 of 6"}, "definitions": "The barrier for holes is the channel's valence edge less the insulator's, and that for electrons is the insulator's conduction edge less the channel's. By our own rule, the glass's valence edge passes over one filled level for every 20 anions, which in oxides usually puts it 0.2 to 0.7 eV under the highest, and with nitrogen can put it further. Its conduction edge passes over up to as many empty levels that are spread over fewer than ten atoms.", "run_times": ["r²SCAN and HSE06 on the channel's crystal in our DFT code (4 atoms): 11 s on 16 vCPUs (Intel Xeon).", "melt, quench and vibrations of the glass with PET-MAD, 6 runs (105 atoms): 1,977 to 2,139 s each on 4 vCPUs (AMD EPYC).", "r²SCAN relaxation of the glass in our DFT code, 6 runs (105 atoms): 121 to 1,697 s each on 16 vCPUs (AMD EPYC).", "levels of the glass in our DFT code, once with HSE06 and twice with dielectric-dependent PBE0, 6 runs (105 atoms): 342 to 593 s each on 16 vCPUs (AMD EPYC, Intel Xeon).", "melt and quench of the insulator on the channel with PET-MAD, 10 runs (287 atoms): 751 to 4,426 s each on 16 vCPUs (AMD EPYC, Intel Xeon).", "r²SCAN relaxation of the stack in our DFT code, 10 runs (377 atoms): 345 to 1,064 s each on 16 vCPUs (AMD EPYC, Intel Xeon)."]}